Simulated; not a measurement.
{"formula": "Ba6SnNb4O18", "space_group": "R-3m", "property": "point defect", "of": {"defect": "Sb on Sn's site"}, "method": {"name": "DD-RSH-CAM supercell at one k-point, with the atoms held where r²SCAN left them after a search in PBEsol, and corrected for its size", "program": "VASP 6.6.1, with our DFT code for the band gap and the permittivities, and pydefect 0.10.1 for the correction", "known_error": "Seventeen donors' levels were 0.19 eV from measured ones on average, but the six deeper than 0.1 eV were 0.4 off and the worst 1.7."}, "notes": ["Charges from +1 to −1 were calculated, in a supercell of 87 atoms whose images lie 10.1 Å apart. There, at one mean-value k-point, away from Γ, VASP relaxed ten defect structures with PBEsol, and then, with r²SCAN, the best at each charge that the defect held. A relaxation stops, often at its first step in the second functional, once it is predicted to gain under 4 meV more in the first or 8 meV in the second, and that gain is counted. One that runs out of steps may have up to 50 meV left. The size correction (after Kumagai and Oba) uses a static permittivity of 20 to 37 by axis.", "Only the nearest neighbours are listed, so longer bonds may be left out.", "The remaining notes are on the crystal's structure and ground state.", "In a wide-gap oxide of Ti, V, Nb, Ta, Mo or W, the gap in r²SCAN is typically 0 to 15% below the measured edge of absorption, by our tests."], "caution": "Some of these results are doubtful; see the notes after them.", "values": {"host_band_gap_eV": 5.85, "stable_charges": null, "transition_levels": [{"charges": "+1/-1", "above_valence_band_eV": null, "below_conduction_band_eV": null}]}, "structure": {"cell": {"a": 5.816, "c": 42.607}, "sites": [["Ba", "6c", 0, 0, 0.086], ["Ba", "6c", 0, 0, 0.1864], ["Ba", "6c", 0, 0, 0.3614], ["Sn", "3a", 0, 0, 0], ["Nb", "6c", 0, 0, 0.2762], ["Nb", "6c", 0, 0, 0.4492], ["O", "18h", 0.1635, 0.8365, 0.6944], ["O", "18h", 0.1636, 0.8364, 0.2521], ["O", "18h", 0.1634, 0.8366, 0.5313]], "relaxed_in": "r²SCAN", "starting_structure": "a calculated one from the Materials Cloud three-dimensional crystals database, as copied in the data set Massive Atomic Diversity"}, "ground_state": {"method": "r²SCAN", "program": "our DFT code", "energy_above_hull_meV_per_atom": 0, "magnetic_order": "none"}, "notes_on_the_results": {"notes": ["VASP then ran DD-RSH-CAM on four of the defect's structures and on the perfect cell, with the atoms held. Those are the states that were stable in r²SCAN or might become so, and the hybrid hasn't tested any other charge. The valence-band top is the perfect cell's highest level, moved by r²SCAN's step from its k-point to the true top, and the gap of 5.9 eV is DD-RSH-CAM's by our DFT code. These values leave out spin–orbit coupling, which narrows the ground state's gap by 0.02 eV. DD-RSH-CAM's share of exact exchange falls from 100% at short range to 22% at long range, which is the inverse of the crystal's electronic permittivity, and is half way between at 0.3 Å. Where a band edge is made of d levels whose shell isn't full, DD-RSH-CAM's gap can be far too wide: by 1 to 3 eV in the monoxides from MnO to NiO (Liu et al., 2020, J. Phys.: Condens. Matter 32, 015502). In our tests it is 0.7 eV too wide in TiO₂, whose shell is empty, and in LiCoO₂, whose cobalt has no moment, it is 6.5 eV where HSE06 gives 4.2.", "The study in r²SCAN has these doubts. At a charge of −1, but for the move of the conduction-band bottom to HSE06's, electrons are bound hardly more deeply than in the perfect crystal, if at all, and may lie on the host. So that charge isn't counted. The charge 0 misses being stable by 0.36 eV. But its electron is taken to move with the conduction-band bottom from r²SCAN to HSE06, which adds 0.31 eV, while those at −1 aren't, in much the same structure. So it may be stable, and its energy and levels aren't settled. Whether a charge more negative than 0 is stable isn't known, since that turns on an energy that this method can't give. The hybrid ran only on its structures, so a level beside a charge of −1 isn't settled here either.", "As the Fermi level rises through the gap, the defect's charge seems to go from +1 to −1. (+1/−1) isn't settled, and came out 4.71 eV above the valence-band top and 1.14 eV below the conduction-band bottom. It takes more than one electron at once (negative U), and there the charge 0 lies 0.61 eV higher.", "Counting from the valence-band top, the study from r²SCAN's energies, in HSE06's gap of 4.8 eV, has (+1/−1) at 3.81 eV. That puts (+1/−1) 0.96 eV below HSE06's conduction-band bottom. Not all of that study's levels are settled.", "At a charge of +1, it has 6 O at 2.00 Å, where Sn had 6 O at 2.08 Å. At a charge of −1, it has 6 O at 2.13 to 2.27 Å, where Sn had 6 O at 2.08 Å.", "At a charge of −1, DD-RSH-CAM leaves a force of 0.7 eV/Å, net of any in the perfect cell, on an atom, so that state might gain up to some tenths of an eV by relaxing."]}, "run_times": {"this_property": ["Our DFT code, r²SCAN DFPT permittivity and Born charges with their ground state (29 atoms, 32 k-points, further k-points of its own for the field's response): 41 s on 16 vCPUs (AMD EPYC).", "Our DFT code, RPA@r²SCAN dielectric matrix at one q-point with its ground state (29 atoms, 4 k-points, 1,736 empty bands, 150 eV screening cutoff): 86 s on 16 vCPUs (Intel Xeon).", "Our DFT code, DD-RSH-CAM single point (29 atoms, 16 k-points): 49 s on 16 vCPUs (AMD EPYC).", "Our DFT code, DD-RSH-CAM's screened stand-in single point with band energies (29 atoms, 16 k-points, bands at 5 k-points): 3.5 min on 16 vCPUs (AMD EPYC).", "Our DFT code, r²SCAN single point (29 atoms, 32 k-points): 14 s on 4 vCPUs (AMD EPYC).", "Our DFT code, HSE06 single point with band energies (29 atoms, 16 k-points, bands at 5 k-points): 3.0 min on 16 vCPUs (AMD EPYC).", "Our DFT code, r²SCAN single point with band energies (29 atoms, 50 k-points, bands at 4 k-points): 18 s on 4 vCPUs (AMD EPYC).", "Our DFT code, r²SCAN DFPT Γ-point phonons, permittivity and Born charges with their ground state (29 atoms, 32 k-points, further k-points of its own for the field's response): 1.8 min on 16 vCPUs (AMD EPYC).", "pydefect, finite-size charge corrections, 15 runs: 2 to 4 s each on 4 vCPUs (AMD EPYC), summing to 41 s.", "Its runs, timed or not, include those on the perfect crystal, and the semilocal search for the defect's structures."]}}